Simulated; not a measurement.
{"series": "C in place of P at the dislocations of GaP", "what_changes": "the dislocation", "about": "These values are gathered from the members' own records, and the series may have further members that aren't given here. A pair of members is compared in the methods that have both. The methods disagree on it if two put it in opposite orders, each by more than any stated margin, and it's otherwise too close to tell if one is within that margin. Signs are counted likewise. A percentage is null where the mean size is within the margin. Agreement between methods doesn't show that they're right.", "quantities": [{"quantity": "the binding energy at the best place found, with the Fermi level at mid-gap unless a note says otherwise, in eV (positive for attraction)", "methods_and_checks": ["Plane-wave PAW DFT, on periodic arrays of dislocations 1 to 4 nm apart. r²SCAN relaxed the structures, and the other methods are single points. This kind of calculation missed its small check against measurements. In Si, r²SCAN binds neutral O 44% and neutral B 90% more strongly than measured, and neutral Au 53% more weakly, though measurements average over sites. A weaker check of sites, mostly against images of nitride alloys, passed with 9 of 10: in eight cases in GaN, AlN and diamond (four from one experiment) r²SCAN puts the solute on the observed side of the core, as its size alone would, and in GaN it picks the dislocation that gathers more Al, but not the one that gathers more Mg. Binding energies in other hosts, and the charge levels, are unchecked."], "members": [{"member": "90° Shockley partial (Ga core; double period)", "note": "Its charge is +1 at the core and −1 in the perfect crystal. Its record lists doubts.", "HSE06": 0.08, "dielectric-dependent r²SCAN hybrid": -0.03}, {"member": "90° Shockley partial (P core; double period)", "note": "Its charge is −1 at the core and −1 in the perfect crystal. In r²SCAN the clean cell would itself take up charge at that Fermi level, so the neutral line isn't the true reference there. Its record lists other doubts.", "r²SCAN": 0.8}, {"member": "30° Shockley partial (Ga core)", "note": "Its charge is +1 at the core and −1 in the perfect crystal. Its record lists doubts.", "HSE06": 0.09, "dielectric-dependent r²SCAN hybrid": -0.02}, {"member": "30° Shockley partial (P core)", "note": "Its charge is −1 at the core and −1 in the perfect crystal. Its record lists doubts.", "r²SCAN": 0.5, "HSE06": 0.51, "dielectric-dependent r²SCAN hybrid": 0.53}, {"member": "perfect 60° dislocation (Ga core)", "note": "Its charge is −1 at the core and −1 in the perfect crystal. Its record lists doubts.", "r²SCAN": 0.64, "HSE06": 0.66, "dielectric-dependent r²SCAN hybrid": 0.68}, {"member": "perfect 60° dislocation (P core)", "note": "Its charge is +1 at the core and −1 in the perfect crystal. Its record lists doubts.", "r²SCAN": 0.33, "HSE06": 0.56, "dielectric-dependent r²SCAN hybrid": 0.43}, {"member": "Lomer edge dislocation (Ga core)", "note": "Its charge is −1 at the core and −1 in the perfect crystal. Its record lists doubts.", "r²SCAN": 0.23, "HSE06": 0.21, "dielectric-dependent r²SCAN hybrid": 0.23}, {"member": "Lomer edge dislocation (P core)", "note": "Its charge is −1 at the core and −1 in the perfect crystal. Its record lists doubts.", "r²SCAN": 1.3, "HSE06": 1.32, "dielectric-dependent r²SCAN hybrid": 1.36}, {"member": "perfect screw dislocation (glide set)", "note": "Its charge is −1 at the core and −1 in the perfect crystal.", "r²SCAN": 0.24, "HSE06": 0.24, "dielectric-dependent r²SCAN hybrid": 0.26}]}]}